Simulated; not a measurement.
{"formula": "Nb4GaB2P", "space_group": "P-6m2", "property": "plasma frequency and Fermi velocity", "method": {"name": "r²SCAN", "program": "The DFT code and BoltzTraP2 26.3.1", "known_error": "In our tests on 28 metals, its plasma frequencies missed the measured ones by 13% in the median and were mostly too high, most of all in the magnets Fe and FeSn, at 1.7 and 2.6 times the measured."}, "notes": ["BoltzTraP2 interpolated the bands from 400 irreducible k-points. The sums over the Fermi surface are at 300 K, without spin–orbit coupling. The plasma frequency is Drude's, unscreened. All electrons are taken to have one mean free path λ, which isn't calculated. Correlations that make electrons heavier are left out."], "values": {"plasma_frequency_eV": 2.12, "rms_fermi_velocity_1e5_m_per_s": 3.43, "resistivity_times_mean_free_path_1e-16_ohm_m2": 44.8, "lowest_plasma_frequency_eV": 1.99, "highest_plasma_frequency_eV": 2.35, "resistivity_times_mean_free_path_along_best_axis_1e-16_ohm_m2": 40.9, "resistivity_times_mean_free_path_along_worst_axis_1e-16_ohm_m2": 47.1}, "structure": {"cell": {"a": 3.289, "c": 12.527}, "sites": [["Nb", "2g", 0, 0, 0.3647], ["Nb", "2h", "1/3", "2/3", 0.1662], ["Ga", "1a", 0, 0, 0], ["B", "2i", "2/3", "1/3", 0.2619], ["P", "1d", "1/3", "2/3", 0.5]], "relaxed_in": "r²SCAN", "starting_structure": "a calculated one from the Open Quantum Materials Database"}, "ground_state": {"method": "r²SCAN", "program": "dft", "energy_above_hull_meV_per_atom": 73, "magnetic_order": "none"}, "notes_on_the_results": {"notes": ["The plasma frequency is 1.99 eV in the ab plane and 2.35 along c, with a root mean square of 2.12. On their own k-mesh, these sums have 0.21 states per eV and atom at the Fermi level.", "The resistivity times λ is 47.1 × 10⁻¹⁶ Ω m² in the ab plane and 40.9 along c, with a harmonic mean of 44.8."]}, "run_times": {"this_property": ["r²SCAN single point with band energies, 2 runs (8 atoms, 576 k-points): 17 s (bands at 72 k-points) and 17 s (bands at 176 k-points) on 4 vCPUs.", "r²SCAN single point with band energies, 3 runs (8 atoms, 576 k-points): from 9 s (bands at 400 k-points) to 11 s (bands at 320 k-points) on 16 vCPUs (AMD EPYC), summing to 29 s.", "BoltzTraP2, band interpolation and Boltzmann transport, 3 runs (8 atoms, 5 bands): from 4 s (72 irreducible k-points) to 4 s (400 irreducible k-points) on 4 vCPUs (AMD EPYC), summing to 12 s.", "Together these used 11 vCPU-minutes."]}}